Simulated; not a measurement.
{"formula": "Ba6RhPtAu", "space_group": "P-31c", "property": "Mössbauer parameters", "of": {"nucleus": "197Au"}, "method": {"name": "r²SCAN", "program": "dft", "known_error": "Those of linear gold(I) were 11 to 38% too small, and those of square-planar gold(III) up to 1.9 mm/s off, most of all where the measured one is near zero."}, "notes": ["Spin–orbit coupling is left out, which can move the gradients at and beside Pt and Au. In our tests it moved some heavy elements' by next to nothing, and Bi's in Bi₂Se₃ by over half.", "The line was fitted to shifts from −1.47 to +2.45 mm/s, so one outside that range may be further off."], "structure": {"cell": {"a": 7.824, "c": 15.088}, "sites": [["Ba", "12i", 0.007, 0.347, 0.1347], ["Rh", "2c", "1/3", "2/3", 0.25], ["Pt", "2d", "2/3", "1/3", 0.25], ["Au", "2b", 0, 0, 0]], "relaxed_in": "r²SCAN", "starting_structure": "a calculated one from the Alexandria database"}, "values": {"sites": {"Au": {"isomer_shift_mm_per_s": null, "quadrupole_splitting_mm_per_s": -0.23, "Vzz_1e21_V_per_m2": -2.12, "asymmetry": 0, "Vzz_axis": "along c"}}}, "ground_state": {"method": "r²SCAN", "program": "dft", "energy_above_hull_meV_per_atom": 10, "magnetic_order": "none"}, "notes_on_the_results": {"notes": ["The parameters are for atoms at rest. Velocities are for the γ ray of 77.3 keV. The splitting has the sign of eQVzz, for the ground level's tabulated quadrupole moment Q of +547 mb (Stone, IAEA, INDC(NDS)-0833, 2021).", "At Au the isomer shift comes out as +8.23 mm/s.", "By Löwdin's projections in the DFT code, Au's d orbitals hold 9.74 electrons, and dxy + dx²−y² − (dxz + dyz)/2 − dz² is +0.01, with z along the axis of Vzz. These counts move charge from anions to cations, so they compare only between sites with like neighbours, and to about 0.03 electron. A positive imbalance makes Vzz more positive, but uneven p orbitals, which aren't counted, often outweigh it.", "The isomer shift is against a source in Pt, from the density at the nucleus by a straight line that is fitted to the measured shifts of 12 sites. It misses those by nearly a fifth of their range, so the shift isn't given as a value."]}, "run_times": {"this_property": ["r²SCAN single point with electric field gradients (18 atoms, 320 k-points): 2.0 min on 4 vCPUs (Intel Xeon).", "r²SCAN single point with electric field gradients on a coarser k-mesh as a check (18 atoms, 150 k-points): 2.4 min on 4 vCPUs (Intel Xeon).", "r²SCAN single point (18 atoms, 150 k-points): 33 s on 16 vCPUs (AMD EPYC).", "Together these used 26 vCPU-minutes."]}}